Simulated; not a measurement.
{"formula": "Na4BaBi2", "space_group": "R-3m", "property": "band gap", "method": {"name": "HSE06, without phonons or spin–orbit coupling, but for the values that name the coupling", "program": "dft", "known_error": "In our tests on 56 compounds of Tl, Pb or Bi, HSE06 without spin–orbit coupling missed the measured gap by 0.5 eV on average, and was usually too wide."}, "notes": ["HSE06's band edges were sought on its k-mesh, at points where the ground state's bands lie at or near their edges, and where its own levels pointed to a narrower gap. So a place that symmetry doesn't fix is usually taken from those bands, and is only rough.", "The change that spin–orbit coupling makes to the gap is from HSE06 made self-consistent with it.", "The gap with the coupling is the one to compare with measurement.", "In our tests on 16 gaps under 4 eV, HSE06 with the coupling was 0.2 eV narrower than measured on average, and it can be 1 eV narrower in an ionic crystal.", "Coordinates of k are in the reciprocal axes of the conventional cell.", "The remaining notes are on the crystal's structure and ground state.", "The ground state's two gaps alone don't show whether spin–orbit coupling has inverted the bands."], "caution": "Some of these results are doubtful; see the notes after them.", "values": {"band_gap_eV": 0.63, "gap_type": "indirect", "valence_top_at": "near k = (0.01, 0.1, 0.04)", "conduction_bottom_at": "Γ", "least_direct_gap_eV": 0.67, "least_direct_gap_at": "Γ", "band_gap_with_spin_orbit_eV": 0.08, "gap_type_with_spin_orbit": "direct, or nearly so", "least_direct_gap_with_spin_orbit_eV": 0.08}, "structure": {"cell": {"a": 5.356, "c": 27.536}, "sites": [["Na", "6c", 0, 0, 0.1379], ["Na", "6c", 0, 0, 0.4188], ["Ba", "3a", 0, 0, 0], ["Bi", "6c", 0, 0, 0.2551]], "relaxed_in": "r²SCAN+rVV10", "starting_structure": "a calculated one from the Alexandria database"}, "ground_state": {"method": "r²SCAN+rVV10", "program": "dft", "energy_above_hull_meV_per_atom": 13, "band_gap_eV": 0.67, "band_gap_with_spin_orbit_eV": 0.19, "magnetic_order": "none"}, "notes_on_the_results": {"notes": ["At their nearest, the two edges' k-points lie 0.14 Å⁻¹ apart.", "In so narrow a gap the coupling may have inverted the bands, which this calculation doesn't check."]}, "run_times": {"this_property": ["HSE06 single point with band energies (7 atoms, 64 k-points, bands at 2 k-points): 19 s on 16 vCPUs (Intel Xeon).", "HSE06+SOC single point with band energies, 4 runs (7 atoms, 64 k-points): from 3.1 min to 5.3 min (both of those: bands at 3 k-points) on 16 vCPUs (Intel Xeon), summing to 15 min.", "Together these used 4.1 vCPU-hours."]}}